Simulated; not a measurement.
{"compound": "Cr(C10H21O)3O", "formula": "C30H63CrO4", "g_per_mol": 539.8, "ligands_with_charges_guessed_from_their_bond_lengths": {"C10H21O": "CC(C)(C)C(C)([O-])C(C)(C)C, bound by 1 O", "O": "[O-2], bound by 1 O"}, "crystal": "The start is a measured structure (at 100 K, Stanislav Groysman et al., 2010, doi:10.1021/ic101968s; COD 4317252). As it's used here, it's in C2/c and is made of molecules, with 4 C30H63CrO4 in a primitive cell.", "method": "Plane-wave PAW DFT in VASP 6.6.1, at 520 eV, without spin–orbit coupling. rev-vdW-DF2 relaxed the crystal, with its cell and in its starting symmetry unless a mode at Γ proved clearly unstable, and the free molecule. r²SCAN-D4, r²SCAN+rVV10 and, in all but the dearest crystals, PBE0-D4 are single points on those structures. The compound is taken to stay this crystal and to evaporate whole: melting, other crystal forms, the loss of a ligand and decomposition weren't calculated, so a value doesn't show that it can be sublimed. Each molecule is in a cube that keeps it over 9 Å from its images, with a dipole correction. The crystal's k-mesh is 2×1×1 for its energies, in a primitive cell of 8.2×17.3×22.9 Å, and repeats over at least 10.5 Å for its relaxation. PBE0's exact exchange is cut off at 7 Å in both phases. No larger or smaller molecule was tried in the vapour. Its vibrations weren't calculated, so it has no vapour pressure, and the crystal's stability is untested.", "known_errors": ["In a check against measurements, rev-vdW-DF2 met our marks for enthalpies and temperatures, but missed our mark for changes between like compounds. They're mostly halides, carbonyls, cyclopentadienyls and β-diketonates, with no amide or alkoxide. Some vibrations, single points and gases' shapes were redone after its first scores.", "On 69 measured crystals the enthalpy's mean error was 13% in rev-vdW-DF2, 13% in r²SCAN-D4, 19% in r²SCAN+rVV10 and 11% in PBE0-D4, with biases of +8%, +3%, +17% and +3%. Part of that is the measurements', as two of one compound differ by 13% on average, in the 39 that have several. In rev-vdW-DF2 the change between 92 like pairs was off by 14 kJ/mol (81% of its mean size), with the right sign in 40 of the 53 changes of 10 kJ/mol or more.", "On 29, the kelvins at which a measured pressure is reached were off by 8%, 12%, 8% and 12%, in that order of methods, and the pressures by a mean 1.0, 1.6, 1.0 and 1.7 powers of ten. For the 16 metal-organics, hypothetical packings included, log10 of the calculated pressure over the measured one averaged +1.2, +1.9, +0.1 and +2.4, and 9 M(acac)3's entropies of sublimation were 12 to 20% too high, which r²SCAN+rVV10's high enthalpies offset.", "Hypothetical packings were off by 24% in 25 enthalpies and 15% in 6 temperatures, in rev-vdW-DF2. The worst temperature, ZrBr4's, was off by -44%.", "A second DFT program, our DFT code, repeated 44 early crystals' static energies on the same structures. It differed by a mean 1.5% in r²SCAN+rVV10, but was always lower in rev-vdW-DF2: by 4 to 7% for compounds with carbon, and by up to 18% for halides.", "In small crystals, 680 eV (six tested) or finer grids (five) moved the static energies by 0.6% at most. Another 3 Å on the least vacuum and the mesh's least repeat (eleven) moved them by up to 0.3%, or 2% in SbI3. A larger cell for the vibrations moved six crystals' entropies by up to 1.6%, and their lowest optical modes by up to 7%, but in 39 whose first cell had forces of over 0.04 eV/Å it moved the entropy by up to 6%, and in 17 of those a low mode by 10 to 58%. ", "For a random 30 early molecules of over 35 atoms, a longer search of the gas's shapes, from another seed, gained at most 0.6 kJ/mol (0.3% of the static energy). "], "spin": {"net_unpaired_electrons": "1", "about": "The lowest that was found in r²SCAN, for the molecule in its starting shape. It's held in both phases, with the crystal's molecules parallel.", "others_in_kJ_per_mol_above_it": {"3": 195, "5": 581}}, "sublimation": [{"change": "Cr(C10H21O)3O, crystal → Cr(C10H21O)3O, gas", "static_energy_kJ_per_mol": {"rev-vdW-DF2": 162.0, "r²SCAN-D4": 137.6, "r²SCAN+rVV10": 166.4, "PBE0-D4": 125.3, "range": "41.1 kJ/mol, 28% of their mean size"}, "enthalpy_at_298_K_kJ_per_mol_guessed_as_2RT_less": {"rev-vdW-DF2": 157.0, "r²SCAN-D4": 132.6, "r²SCAN+rVV10": 161.5, "PBE0-D4": 120.4, "range": "41.1 kJ/mol, 29% of their mean size"}}], "parts_of_the_first_static_energy_kJ_per_mol": {"parting_the_rigid_molecules_in_rev-vdW-DF2": 167.2, "their_relaxing_in_the_gas_in_rev-vdW-DF2": -5.2, "the_D4_term_of_r²SCAN-D4": 105.0, "the_D4_term_of_PBE0-D4": 157.8}, "in_rev-vdW-DF2": {"mean_bonds_Å": {"measured": {"Cr–O": 1.736}, "relaxed_crystal": {"Cr–O": 1.724}, "gas": {"Cr–O": 1.727}}, "crystal": {"density_g_per_cm3": 1.159, "short_contacts_between_molecules_Å": {"O···H": 2.44, "C···H": 2.77, "H···H": 2.23}, "space_group": "C2/c", "hall_symbol": "-C 2yc", "cell_Å_and_degrees": [33.612, 8.182, 22.945, 90.0, 101.388, 90.0], "fractional_sites": "Cr 0.6230 0.1168 0.0935; O 0.6052 0.9356 0.0939; O 0.5982 0.2089 0.0267; O 0.6188 0.2476 0.1529; O 0.6752 0.1070 0.0901; C 0.6219 0.0577 0.9493; C 0.5463 0.2121 0.1497; C 0.7002 0.9734 0.1859; C 0.6246 0.3547 0.8817; C 0.5862 0.5181 0.9439; C 0.6532 0.4069 0.9883; C 0.5379 0.1710 0.8685; C 0.5193 0.2701 0.9625; C 0.5404 0.9832 0.9541; C 0.5695 0.2650 0.2900; C 0.6414 0.2433 0.2797; C 0.5932 0.0214 0.2420; C 0.5438 0.5516 0.1937; C 0.5825 0.5327 0.1126; C 0.6196 0.5725 0.2149; C 0.6933 0.7521 0.0878; C 0.7267 0.9388 0.0271; C 0.7662 0.8172 0.1209; C 0.7765 0.1519 0.1971; C 0.7601 0.2476 0.0918; C 0.7185 0.3384 0.1627; C 0.5954 0.2010 0.9628; C 0.5859 0.2893 0.1835; C 0.7111 0.0392 0.1285; C 0.6137 0.3677 0.9437; C 0.5490 0.1606 0.9367; C 0.5973 0.2092 0.2481; C 0.5830 0.4832 0.1777; C 0.7249 0.8909 0.0917; C 0.7416 0.1901 0.1443; H 0.6541 0.0907 0.9585; H 0.6136 0.0210 0.9023; H 0.6181 0.9513 0.9769; H 0.5351 0.2754 0.1075; H 0.5222 0.2174 0.1759; H 0.5511 0.0833 0.1396; H 0.6958 0.0729 0.2161; H 0.7243 0.8939 0.2098; H 0.6721 0.9014 0.1762; H 0.5982 0.3294 0.8463; H 0.6477 0.2607 0.8797; H 0.6375 0.4729 0.8715; H 0.6038 0.6286 0.9377; H 0.5760 0.5315 0.9864; H 0.5594 0.5162 0.9074; H 0.6681 0.5119 0.9713; H 0.6470 0.4414 0.0319; H 0.6748 0.3044 0.9951; H 0.5582 0.0974 0.8467; H 0.5377 0.2971 0.8519; H 0.5070 0.1222 0.8537; H 0.5190 0.3975 0.9477; H 0.5264 0.2685 0.0114; H 0.9883 0.7221 0.9480; H 0.5075 0.9616 0.9434; H 0.5510 0.9613 0.0020; H 0.5547 0.8918 0.9295; H 0.5370 0.2482 0.2706; H 0.5746 0.3933 0.3036; H 0.5762 0.1908 0.3310; H 0.6493 0.1622 0.3187; H 0.6461 0.3693 0.2957; H 0.6627 0.2191 0.2502; H 0.6065 0.9640 0.2849; H 0.6095 0.9732 0.2086; H 0.5614 0.9813 0.2300; H 0.5412 0.5292 0.2399; H 0.5164 0.5027 0.1643; H 0.5436 0.6851 0.1871; H 0.5780 0.6658 0.1082; H 0.5581 0.4735 0.0805; H 0.6115 0.5039 0.0997; H 0.6190 0.7010 0.2002; H 0.6485 0.5189 0.2082; H 0.6192 0.5734 0.2626; H 0.6626 0.7929 0.0667; H 0.6918 0.6994 0.1314; H 0.7022 0.6528 0.0606; H 0.7195 0.8314 0.9981; H 0.7569 0.9821 0.0224; H 0.7046 0.0343 0.0104; H 0.7708 0.7037 0.0971; H 0.7679 0.7842 0.1679; H 0.7917 0.8989 0.1181; H 0.7950 0.0470 0.1893; H 0.7655 0.1291 0.2385; H 0.7968 0.2590 0.2050; H 0.7768 0.3629 0.1043; H 0.7367 0.2725 0.0520; H 0.7819 0.1594 0.0801; H 0.7042 0.3131 0.2010; H 0.6947 0.3814 0.1259; H 0.7402 0.4393 0.1754"}, "gas": {"Cr(C10H21O)3O": {"search": "The learned potential OrbMol-v2 relaxed 40 shaken starts, with any groups turned, and no other isomer tried. DFT relaxed the shape that it has in the crystal's start, and the potential's lowest. They ended within 0.3 kJ/mol.", "ligand_atoms_at_bonding_distance": "Cr has 4 O", "dipole_D_in_r²SCAN": 1.2, "structure_Å": "Cr -0.393 0.423 -0.321; O -1.341 1.359 -1.200; O 1.275 0.794 -0.753; O -0.514 0.517 1.444; O -0.682 -1.259 -0.812; C 1.516 0.049 -3.038; C -0.415 2.948 1.595; C -2.975 -1.440 0.008; C 4.204 -0.877 -2.513; C 4.355 0.307 -0.322; C 2.722 -1.511 -0.626; C 3.812 2.303 -3.151; C 2.933 3.041 -0.934; C 1.410 2.876 -2.861; C -2.302 2.580 4.142; C -2.517 0.196 3.466; C -3.098 2.007 1.867; C 0.959 2.735 4.137; C 1.861 1.037 2.576; C 0.392 0.314 4.410; C -3.289 -3.598 -2.341; C -2.932 -1.187 -2.817; C -1.083 -2.773 -3.159; C -2.500 -4.192 0.762; C -0.380 -4.351 -0.550; C -0.521 -2.838 1.382; C 2.232 0.685 -1.835; C -0.619 1.638 2.375; C -1.827 -2.154 -0.720; C 3.379 -0.309 -1.338; C 2.621 2.194 -2.183; C -2.098 1.599 2.974; C 0.606 1.436 3.381; C -2.267 -2.453 -2.226; C -1.324 -3.380 0.179; H 1.393 -1.029 -2.890; H 2.084 0.203 -3.967; H 0.519 0.489 -3.165; H -0.671 3.822 2.209; H -1.041 2.966 0.694; H 0.631 3.056 1.279; H -2.768 -1.342 1.079; H -3.920 -1.989 -0.104; H -3.122 -0.433 -0.403; H 4.691 -0.101 -3.116; H 3.594 -1.501 -3.183; H 4.997 -1.522 -2.103; H 4.999 -0.494 0.078; H 3.823 0.758 0.527; H 5.017 1.061 -0.770; H 3.492 -2.275 -0.430; H 2.289 -1.212 0.338; H 1.924 -1.979 -1.220; H 3.659 1.722 -4.073; H 4.760 1.988 -2.693; H 3.927 3.359 -3.447; H 3.847 2.738 -0.412; H 2.097 3.009 -0.223; H 3.066 4.090 -1.246; H 1.622 3.951 -2.970; H 0.494 2.770 -2.260; H 1.212 2.480 -3.868; H -3.371 2.579 4.415; H -2.036 3.615 3.879; H -1.739 2.290 5.039; H -3.617 0.142 3.508; H -2.143 -0.033 4.470; H -2.167 -0.590 2.787; H -4.123 1.857 2.240; H -2.979 1.404 0.957; H -3.004 3.067 1.590; H 0.122 3.147 4.714; H 1.327 3.518 3.458; H 1.771 2.514 4.847; H 2.070 1.721 1.742; H 1.765 0.024 2.164; H 2.734 1.052 3.249; H 1.349 0.118 4.922; H 0.077 -0.622 3.926; H -0.340 0.580 5.185; H -4.173 -3.440 -1.705; H -2.856 -4.579 -2.099; H -3.643 -3.646 -3.383; H -3.106 -1.348 -3.893; H -2.294 -0.299 -2.705; H -3.909 -0.972 -2.361; H -1.460 -2.836 -4.192; H -0.589 -3.724 -2.935; H -0.334 -1.974 -3.125; H -3.166 -4.606 -0.004; H -3.107 -3.595 1.459; H -2.089 -5.039 1.334; H 0.037 -5.056 0.188; H 0.463 -3.821 -1.015; H -0.891 -4.950 -1.316; H -1.066 -2.075 1.953; H 0.435 -2.400 1.065; H -0.303 -3.674 2.066"}}}, "run_times": ["r²SCAN single point on a molecule, to choose its spin, in VASP, 3 runs (98 atoms): 177 to 243 s each on 32 vCPUs (AMD EPYC, Intel Xeon).", "rev-vdW-DF2 relaxation of a crystal and its cell in VASP, 2 runs (392 atoms): 8,815 to 11,309 s each on 32 vCPUs (AMD EPYC).", "single points on a crystal, up to r²SCAN+rVV10, in VASP (392 atoms): 5,030 s on 32 vCPUs (AMD EPYC).", "single points on a crystal, up to PBE0, in VASP (392 atoms): 22,072 s on 32 vCPUs (AMD EPYC).", "rev-vdW-DF2 single point on a molecule in its crystal's shape, in VASP (98 atoms): 1,553 s on 32 vCPUs (AMD EPYC).", "a search of a molecule's shapes, with the learned potential OrbMol-v2 (98 atoms): 633 s on 8 vCPUs (AMD EPYC).", "rev-vdW-DF2 relaxation of a molecule in VASP, 2 runs (98 atoms): 2,865 to 3,544 s each on 32 vCPUs (AMD EPYC, Intel Xeon).", "single points on a molecule, up to r²SCAN+rVV10, in VASP (98 atoms): 1,810 s on 32 vCPUs (AMD EPYC).", "single points on a molecule, up to PBE0, in VASP (98 atoms): 1,991 s on 32 vCPUs (AMD EPYC)."]}